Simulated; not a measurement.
{"formula": "Ag3VO4", "space_group": "C2/c", "property": "vacancy", "of": {"defect": "Ag vacancy", "site": ["Ag", "4a", 0, 0, 0], "charge": 0}, "method": {"name": "r²SCAN supercell, relaxed in a fixed cell", "program": "dft", "known_error": "In 25 pure metals the vacancy's energy was 0.3 eV from the measured one on average and up to 1.1 eV off, and five vacancies other than O's in compounds with a gap were 0.2 to 1.1 eV too low; no alloy or metallic compound was checked, and of magnetic compounds only two oxides, whose O vacancies were 0.3 and 0.9 eV too high."}, "notes": ["It is in a supercell of 64 atoms that repeats every 10.0 Å.", "In the compound the chemical potential of Ag is at most its element's, and wherever it is lower, the vacancy costs less by as much.", "Only the neutral defect was calculated, though in a crystal with a gap a charged one may cost less.", "An element's sites are numbered in the order in which the structure lists them.", "The remaining notes are on the crystal's structure and ground state.", "r²SCAN puts Cu's and Ag's filled d levels too high, so such a compound's gap is typically 0.8 to 1.5 eV too narrow, and can close."], "caution": "Some of these results are doubtful; see the notes after them.", "structure": {"cell": {"a": 10.083, "b": 4.986, "c": 10.202, "beta": 115.64}, "sites": [["Ag", "4a", 0, 0, 0], ["Ag", "8f", 0.2378, 0.4528, 0.0945], ["V", "4e", 0, 0.5358, 0.25], ["O", "8f", 0.0931, 0.3329, 0.3979], ["O", "8f", 0.1207, 0.2653, 0.7127]], "relaxed_in": "r²SCAN", "starting_structure": "a measured one from the Crystallography Open Database"}, "values": {"formation_energy_with_its_atom_put_in_its_element_eV": 0.67, "the_same_with_no_atom_moved_eV": 0.86, "element_as": "fcc Ag (space group Fm-3m)", "change_of_net_moment_muB": null}, "ground_state": {"method": "r²SCAN", "program": "dft", "energy_above_hull_meV_per_atom": 0, "magnetic_order": "none"}, "notes_on_the_results": {"notes": ["Of the sites that DFT relaxed, the cheapest is Ag1.", "Relaxing moves the nearest atoms: 4 O by 0.11 Å outwards on average.", "It has no moment in this cell, where both spins share an odd number of electrons equally, though a lone vacancy would have at least one unpaired. The crystal's gap in r²SCAN is 1.16 eV, and the vacancy leaves 1.0 holes in the valence band or near it. Electrons or holes crowd the band of so small a cell, and an estimate of that, 0.05 eV, has been taken off the energy.", "Many real oxides, nitrides and halides trap a hole on one or two anions beside a cation's vacancy, and a functional without exact exchange tends to spread it. So such a vacancy's empty levels may lie much deeper in the gap, and nothing here shows that it is a shallow acceptor.", "A learned potential (PET-OMat) gave DFT its first guesses, and found no other low minimum by pushing the atoms around this vacancy. Also relaxed: Ag2, 0.11 eV higher (its largest move is O's 0.26 Å)."]}, "run_times": {"this_property": ["The learned potential PET-OMat, relaxations of a supercell with a vacancy (63 atoms, 2 defect positions): 4.0 min on 16 vCPUs (AMD EPYC).", "r²SCAN relaxation in a fixed cell, 3 runs (6 k-points): from 18 s (64 atoms, 5 steps) to 27 s (63 atoms, 5 steps) on 16 vCPUs (AMD EPYC), summing to 65 s.", "r²SCAN single point, 8 runs (63 atoms): from 14 s (6 k-points) to 33 s (16 k-points) on 16 vCPUs (AMD EPYC), summing to 3.3 min.", "r²SCAN single point, 2 runs (16 atoms): 11 s (64 k-points) and 12 s (24 k-points) on 4 vCPUs (AMD EPYC).", "Together these used 2.3 vCPU-hours.", "Its runs, timed or not, include those on the perfect crystal, but not any shared ones behind its element's energy."]}}